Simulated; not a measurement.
{"formula": "SrLaMnFeO6", "space_group": "Cm", "property": "Bader charges", "method": {"name": "r²SCAN+U (U = 1.7 eV on Mn and 2.5 eV on Fe), with Bader's analysis of the density", "program": "our DFT code", "known_error": "In our tests on over 100 crystals, our DFT code's and VASP's mean charges of an element differed by 0.01 e in the median, and by about 0.3 e at most, in perchlorates, where our DFT code's match a calculation with all the electrons."}, "notes": ["A Bader charge is not an oxidation state: in a salt it's usually smaller, and in an alloy it also counts how the atoms share the space.", "Our own script averages the atoms' charges, and gives any maximum of the density on a bond between two like atoms of a non-metal or metalloid to those atoms.", "The remaining notes are on the crystal's structure and ground state.", "In our tests on oxides, the gap in r²SCAN with a U missed measured ones by 0.5 eV on average, and was about as often too wide as too narrow.", "r²SCAN+U can choose the wrong magnetic order, or give one to a crystal that really has none."], "structure": {"cell": {"a": 9.467, "b": 5.462, "c": 5.504, "beta": 125.46}, "sites": [["Sr", "2a", 0, 0, 0], ["La", "2a", 0.4995, 0, 0.4949], ["Mn", "2a", 0.75, 0, 0.2492], ["Fe", "2a", 0.2496, 0, 0.7485], ["O", "2a", 0.5048, 0, 0.9472], ["O", "2a", 0.9948, 0, 0.5382], ["O", "4b", 0.2233, 0.2583, 0.4708], ["O", "4b", 0.2763, 0.2508, 0.0348]], "relaxed_in": "r²SCAN+U (U = 1.7 eV on Mn and 2.5 eV on Fe)", "starting_structure": "a calculated one from the Materials Project"}, "values": {"mean_charges_e": {"Sr": 1.62, "La": 2.17, "Mn": 1.99, "Fe": 1.93, "O": -1.28}, "mean_basin_volumes_Å3": {"Sr": 15.0, "La": 17.3, "Mn": 6.6, "Fe": 7.0, "O": 11.7}}, "ground_state": {"method": "r²SCAN+U", "program": "our DFT code", "energy_above_hull_meV_per_atom": 0, "magnetic_order": "ferromagnetic"}, "notes_on_the_results": {"notes": ["The remaining notes are on the crystal's structure and ground state.", "The crystal's relaxation began in space group Pc with 20 atoms in the primitive cell, and ended within 0.03 Å of the higher symmetry of space group Cm."]}, "run_times": {"this_property": ["Our DFT code, r²SCAN+U single point with Bader charges (20 atoms, 192 k-points, spin-polarised): 95 s on 16 vCPUs (AMD EPYC)."]}}